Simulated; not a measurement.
{"property": "charge levels of a point defect", "host": "4H-SiC", "formula": "SiC", "space_group": "P6_3mc", "defect": "an interstitial N", "symbol": "N_i", "method": "The defects' values and the gaps are calculated by DFT, and not measured. The main ones are the hybrid HSE06's, with r²SCAN's beside them where those were obtained. The program is the DFT code, a plane-wave PAW code, at 420 eV, with one mean-value k-point in each supercell. In every functional the cell is held at r²SCAN's lattice, and the host's sites and the distances between them are r²SCAN's. At each charge r²SCAN relaxed many starts in the small cell (sites, bonds made or broken, spins and random moves), and the best of those in the main cell. HSE06 then relaxed the best few at the charges that might be stable, with further starts where a carrier might settle on one atom. In the main cell the lowest states' energies add r²SCAN's change from that k-point to a 2×2×2 mesh. Charged cells have Kumagai and Oba's correction (Phys. Rev. B 89, 195205), by our own code, with the static permittivity. Band edges are the perfect crystal's in the same functional, a hybrid's from a coarse mesh plus r²SCAN's change to a fine one, and they aren't shifted to the measured gap. As a check of the size, r²SCAN's lowest structures were relaxed again in the large cell. There is no spin–orbit coupling, dispersion term or vibrational energy. Each run's spin is collinear and fixed. Open shells with no net spin were tried only on dangling bonds in a covalent crystal, or where some moments had turned over by themselves. Holes on separate anions were mostly tried only with parallel spins, so their net spin is undecided.", "known_error": "Against 60 measured levels of pairs, most of them in Si and none a deep one in an oxide, this method's HSE06 missed by 0.09 eV on average and by at most 0.42, so close levels or spins may be in the wrong order, and 14 of the 60 came out metastable or at or beyond a band's edge. Against 18 measured binding energies HSE06 missed by 0.21 eV on average and by at most 0.74, nearly always binding too strongly. Other functionals' values weren't checked against measurements. Levels in wide-gap oxides and nitrides are probably less sure, since they move with the share of exact exchange. The large cell moved about 95% of r²SCAN's levels and bindings by 0.09 eV or less, though it tends to move a layered host's further. Searching 61 defects again, with three times the random moves, found a lower state in HSE06 for 5 of them, by 0.2 to 0.5 eV, and at 7 of 183 stable charges.", "definitions": "Each charge has the lowest sites, shape and spin that were found for it, so a level may join states on unlike sites. Levels are thermodynamic. Stable charges, structures and unlabelled values are HSE06's. A level at or just beyond an edge is of a localised state, and may lie inside the real gap, above all where HSE06's is too narrow. Another functional's values are for the same charges, from its own valence band, and may lie outside its own gap. They're left out where no such state was obtained in it, or its lowest isn't counted. A state isn't counted if a carrier has over 30% of its weight spread on the far half of the atoms, so shallow, hydrogen-like levels are missing, and such a donor or acceptor shows as charged across the gap. Nor is one in which the host breaks down at an extreme charge, by joining its anions with more holes than the parts bring or by further atoms leaving their sites, though most that have a milder charge's shape do count, as do most pairs with v_O at +2. Such states weren't searched in full. A state's energy is its cell's less the perfect cell's, with its electrons exchanged at the valence band's top and no reservoir for its atoms. Its nearest atoms are in Å from its middle. An atom's moment is the spin in its share of the cell, which can be a neighbour's dangling bond's. A small v is a vacancy.", "notes_with_values_in_HSE06_unless_they_name_another_method": ["Some of these results are doubtful; see the notes after them."], "band_gap_eV": {"HSE06": 3.14, "r2SCAN": 2.6}, "stable_charges_in_HSE06": [2, 1, 0, -1], "charge_transition_levels": [{"transition": "(+2/+1)", "above_valence_band_eV": {"HSE06": 0.12, "r2SCAN": -0.16, "r2SCAN_in_the_large_cell": -0.16}, "below_conduction_band_in_HSE06_eV": 3.02}, {"transition": "(+1/0)", "above_valence_band_eV": {"HSE06": 0.96, "r2SCAN": 0.57, "r2SCAN_in_the_large_cell": 0.55}, "below_conduction_band_in_HSE06_eV": 2.18}, {"transition": "(0/-1)", "above_valence_band_eV": {"HSE06": 2.05, "r2SCAN": 1.71, "r2SCAN_in_the_large_cell": 1.68}, "below_conduction_band_in_HSE06_eV": 1.09}], "states": [{"method": "HSE06, with r²SCAN's change to the finer mesh in its energy", "charge": 3, "stable_for_fermi_levels_eV": null, "net_spin_μB": 0, "structure": "One N lies 0.59 Å from a 4-fold site of C, with 1 C at 1.20 Å and 2 Si at 1.91 to 1.92 Å. Of the host's other atoms, these have drawn apart: Si–C from 1.89 to 2.62 Å and Si–C from 1.89 to 2.63 Å.", "energy_eV": {"HSE06": -380.144}, "of_which_Kumagai_Oba_correction_eV": 1.614}, {"method": "HSE06, with r²SCAN's change to the finer mesh in its energy", "charge": 2, "stable_for_fermi_levels_eV": [0.0, 0.12], "net_spin_μB": 1, "structure": "One N lies 0.67 Å from a 4-fold site of C, with 1 C at 1.26 Å and 2 Si at 1.84 to 1.85 Å. Of the host's other atoms, these have drawn apart: Si–C from 1.89 to 2.58 Å and Si–C from 1.89 to 2.58 Å. Its largest moments, in μB, are 0.47 on N and 0.16 on C.", "energy_eV": {"HSE06": -380.791}, "of_which_Kumagai_Oba_correction_eV": 0.782, "nearest_atoms": ["N 0.00 0.00 0.00", "C 0.88 0.51 -0.74", "Si 0.40 -1.76 0.39", "Si -1.32 1.23 0.39"]}, {"method": "HSE06, with r²SCAN's change to the finer mesh in its energy", "charge": 1, "stable_for_fermi_levels_eV": [0.12, 0.96], "net_spin_μB": 0, "structure": "One N lies 0.70 Å from a 4-fold site of C, with 1 C at 1.31 Å and 2 Si at 1.74 to 1.77 Å. Of the host's other atoms, these have drawn apart: Si–C from 1.89 to 2.56 Å and C–Si from 1.88 to 2.52 Å.", "energy_eV": {"HSE06": -380.673}, "of_which_Kumagai_Oba_correction_eV": 0.222, "nearest_atoms": ["N 0.00 0.00 0.00", "C 0.01 -1.05 0.80", "Si 0.00 -0.43 -1.68", "Si 0.02 1.46 1.00", "C 0.01 1.33 -2.20", "Si -1.69 -1.63 1.18", "Si 1.71 -1.60 1.20"], "next_state_found": {"method": "HSE06, with r²SCAN's change to the finer mesh in its energy", "higher_by_eV": {"HSE06": 0.16}, "net_spin_μB": 2, "structure": "One N lies 0.73 Å from a 4-fold site of C, with 1 C at 1.31 Å and 2 Si at 1.77 Å. Of the host's other atoms, these have drawn apart: Si–C from 1.88 to 2.54 Å and Si–C from 1.88 to 2.52 Å. Its largest moments, in μB, are 0.80 on C and 0.56 on N."}}, {"method": "HSE06, with r²SCAN's change to the finer mesh in its energy", "charge": 0, "stable_for_fermi_levels_eV": [0.96, 2.05], "net_spin_μB": 1, "structure": "One N lies 0.77 Å from a 4-fold site of C, with 1 C at 1.37 Å and 2 Si at 1.69 to 1.71 Å. Of the host's other atoms, these have drawn apart: Si–C from 1.89 to 2.49 Å and C–Si from 1.88 to 2.52 Å. Its largest moments, in μB, are 0.65 on C.", "energy_eV": {"HSE06": -379.709}, "of_which_Kumagai_Oba_correction_eV": 0, "nearest_atoms": ["N 0.00 0.00 0.00", "C -0.01 -1.12 0.78", "Si 0.00 -0.47 -1.62", "Si 0.00 1.38 1.01", "C 0.00 1.29 -2.19", "Si 1.65 -1.67 1.21"], "next_state_found": {"method": "HSE06, with r²SCAN's change to the finer mesh in its energy", "higher_by_eV": {"HSE06": 0.12}, "net_spin_μB": 1, "structure": "One N lies 0.75 Å from a 4-fold site of C, with 1 C at 1.37 Å and 2 Si at 1.70 to 1.71 Å. Of the host's other atoms, these have drawn apart: Si–C from 1.88 to 2.52 Å and Si–C from 1.88 to 2.50 Å. Its largest moments, in μB, are 0.64 on C."}}, {"method": "HSE06, with r²SCAN's change to the finer mesh in its energy", "charge": -1, "stable_for_fermi_levels_eV": [2.05, 3.14], "net_spin_μB": 0, "structure": "One N lies between the sites, with 1 C at 1.42 Å and 2 Si at 1.63 to 1.91 Å. Of the host's other atoms, these have drawn apart: Si–C from 1.89 to 2.75 Å.", "energy_eV": {"HSE06": -377.662}, "of_which_Kumagai_Oba_correction_eV": 0.113, "nearest_atoms": ["N 0.00 0.00 0.00", "C 0.87 -0.42 -1.05", "Si -1.38 0.86 -0.11", "Si 0.39 -0.16 1.86", "Si 0.59 -2.08 -0.33", "Si 2.19 0.65 -0.34", "C -1.28 0.81 1.76", "C 0.52 -2.04 1.56"], "next_state_found": {"method": "HSE06, with r²SCAN's change to the finer mesh in its energy", "higher_by_eV": {"HSE06": 0.11}, "net_spin_μB": 0, "structure": "One N lies 0.94 Å from a 4-fold site of C, with 1 C at 1.42 Å and 2 Si at 1.61 to 1.75 Å. Of the host's other atoms, these have drawn apart: Si–C from 1.89 to 2.75 Å."}}], "search": {"charges_tried": [-3, -2, -1, 0, 1, 2, 3], "r2SCAN_relaxations_in_the_small_cell": 506, "r2SCAN_relaxations_in_the_main_cell": 46, "HSE06_relaxations": 21}, "host_crystal": {"lattice": "relaxed in r²SCAN", "primitive_cell_Å": ["3.0775 0.0000 0.0000", "-1.5388 2.6652 0.0000", "0.0000 0.0000 10.0765"], "atoms_Å": ["Si 0.0000 0.0000 10.0762", "Si 0.0000 0.0000 5.0380", "Si 0.0000 1.7768 2.5194", "Si 1.5388 0.8884 7.5577", "C 0.0000 0.0000 1.8885", "C 0.0000 0.0000 6.9268", "C 0.0000 1.7768 4.4143", "C 1.5388 0.8884 9.4526"], "static_permittivity_in_r2SCAN_xx_yy_zz": [9.7, 9.7, 10.4], "supercells": {"small": {"atoms": 96, "nearest_image_Å": 10.7}, "main": {"atoms": 160, "nearest_image_Å": 12.3, "matrix": [[0, 4, 0], [2, -1, -1], [-5, -2, 0]], "k_point": [0.188, 0.145, 0.25]}, "large": {"atoms": 320, "nearest_image_Å": 15.9}}}, "notes_on_the_results": {"notes_with_values_in_HSE06_unless_they_name_another_method": ["In r²SCAN, at some Fermi levels, the atoms of N_i are lower as another defect of charge +3, which isn't counted. There: One N lies on a 4-fold site of C, with 4 Si at 1.82 to 1.93 Å. One C lies 0.66 Å from a 4-fold site of C, with 1 C at 1.26 Å and 2 Si at 1.88 Å. Those two atoms are 3.87 Å apart. Of the host's other atoms, these have drawn apart: Si–C from 1.88 to 2.61 Å and Si–C from 1.88 to 2.61 Å."]}, "run_times": ["search of many r²SCAN relaxations, four at a time, in the small cell, 7 runs (97 atoms): 561 to 1,687 s each on 16 vCPUs (AMD EPYC).", "r²SCAN relaxation, in the main cell, 47 runs: 28 to 143 s each on 8 vCPUs (AMD EPYC).", "HSE06 band edges, in the primitive cell (8 atoms): 8 s on 32 vCPUs (AMD EPYC).", "r²SCAN band edges, in the primitive cell, 2 runs (8 atoms): 6 to 10 s each on 32 vCPUs (AMD EPYC).", "HSE06 relaxation, in the main cell, 22 runs: 5 to 19 s each on one H100.", "r²SCAN single point, in the main cell on 2×2×2 k-points, 34 runs: 32 to 108 s each on 16 vCPUs (AMD EPYC).", "r²SCAN single point, in the main cell, 14 runs: 20 to 58 s each on 8 vCPUs (AMD EPYC).", "r²SCAN relaxation, in the large cell: 31 s on 32 vCPUs (AMD EPYC).", "r²SCAN relaxation, in the large cell, 5 runs: 5 to 7 s each on one H100."]}